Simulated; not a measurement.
{"material": "amorphous Nd₂Ti₂O₇ on monolayer WSe₂", "family": "amorphous insulators on monolayer channels", "design": {"channel": "WSe2", "host": "Ti", "guest": "Nd", "share": 0.5, "nitrogen": 0}, "what": "one periodic stack of amorphous Nd₂Ti₂O₇ and monolayer WSe₂, with two interfaces", "formula": "Nd22Ti22W12H8O81Se24", "method": "A stack is periodic, with one perfect trigonal prismatic sheet of 12 formula units between the two faces of a film of the insulator. The film was melted and quenched alone by the learned potential PET-MAD, with every mass set to 25 u, and four hydrogens on each face, which extra anions balance (two H₂O in an oxide). Restraints kept it within 21 Å, the anions apart, and each hydrogen on an anion near its face. That potential, with D3's dispersion, laid the sheet on the film and set the stack's height. Then r²SCAN+rVV10 relaxed its atoms for up to about eight steps at Γ, and r²SCAN at one other k-point lined up the sheet and the film's middle by the potentials at their atoms. The insulator's edges are medians over 6 cells of the glass alone, which PET-MAD quenched and r²SCAN relaxed. They are from PBE0 with 1/ε∞ of exact exchange, in one snapshot of PET-MAD's zero-point and 300 K vibrations. The sheet is cut from the 2H crystal, as r²SCAN+rVV10 relaxes that. Its edges are the free sheet's in HSE06, each moved as spin–orbit coupling moves r²SCAN's. The code is our DFT code, but for the crystal, the spin–orbit shifts and the glass's ε∞, which are VASP's.", "check_against_measurements": {"summary": "This method failed its check, against 20 barriers for holes by photoemission on MoS₂ and WS₂ of one or more layers. A change of insulator was 1.31 eV off (root mean square), where 0.5 was allowed and predicting no change gives 1.28. The values were 1.0 eV off, and the worst, one each of TiO₂ and ZnO, 2.5 eV. Three changes of channel on silica were 0.95 eV off, against 0.57. Six conduction edges by internal photoemission were from 0.4 eV too low to 1.4 eV too high. These figures are from before hydrogen was tethered to the anions in the melt. The channel's gap, which the barrier for electrons subtracts, is unchecked, as are the density, the permittivity and the bonds.", "properties": {}}, "known_limit": "Where our DFT code holds a lanthanide's 4f shell in the core, it uses pslibrary's PAW files with an added f projector. That projector was set by agreement with VASP, so a repeat in VASP isn't wholly independent.", "caveats": ["The barriers rest on the dipoles of the film's faces, which the potential and the assumed amount of hydrogen set, and the standard errors leave that out. The potential feels no long-range field, and nothing keeps a film unpolarised. So a stack's barriers are for the film's middle, between faces whose own can differ by 2 eV. An insulator that is grown on a sheet may meet it quite differently, and its screening of the sheet's gap isn't included.", "A stack has a gap if r²SCAN gives it over 0.3 eV at its one k-point. The others are averaged in, and the mean is unsound if they are the majority.", "The learned potential treated Nd as La. DFT has Nd with its 4f shell in the core, so the edges leave out any 4f levels.", "By our own rule, a cell is partly crystallised if its cations' strongest Bragg peak is over half a perfect crystal's. Glassy ones have 0.15 to 0.4 of it, and some lie between.", "The hybrid's gaps of these glasses can miss those of real films by about 2 eV either way. Silica's is 9.9 eV against a measured 8.9 (Afanas'ev and Stesmans, 2000).", "The quick quench leaves defects in some films, such as molecules of water, or silicon with under four anions."], "this_stack": {"electron_barrier_ev": 1.634, "hole_barrier_ev": 1.799, "r2scan_gap_at_one_k_point_ev": 2.234}, "mean_of_all_stacks": {"electron_barrier_ev": 1.732, "hole_barrier_ev": 1.704, "percent_with_a_gap": 100.0}, "partly_crystallised": false, "strongest_bragg_peak_of_the_cations": 0.439, "closest_pair_across_without_hydrogen": {"atoms": "Se–O", "angstrom": 3.01}, "hydrogens_on_no_anion": 0, "oxygens_with_two_or_more_hydrogens": 0, "quench_ps": 13.8, "structure_from_learned_potential": {"lattice_angstrom": [[11.424, 0.0, 0.0], [-5.712, 9.894, 0.0], [0.0, 0.0, 24.924]], "sites_fractional": [["W", 0.1555, 0.6679, 0.0608], ["Se", 0.8184, 0.3348, 0.9944], ["Se", 0.8198, 0.3347, 0.1285], ["W", 0.3201, 0.0022, 0.0617], ["Se", 0.9833, 0.668, 0.9965], ["Se", 0.9887, 0.6676, 0.1257], ["W", 0.1517, 0.1686, 0.0607], ["Se", 0.8188, 0.8348, 0.9947], ["Se", 0.8184, 0.8375, 0.1276], ["W", 0.3193, 0.5012, 0.0607], ["Se", 0.9858, 0.1686, 0.9934], ["Se", 0.9859, 0.1691, 0.1277], ["W", 0.4873, 0.8351, 0.0615], ["Se", 0.1525, 0.5005, 0.9937], ["Se", 0.1526, 0.5007, 0.1277], ["W", 0.4853, 0.3335, 0.0612], ["Se", 0.1516, 1.0, 0.9951], ["Se", 0.1527, 0.0034, 0.1276], ["W", 0.6519, 0.6683, 0.0617], ["Se", 0.3197, 0.3339, 0.9941], ["Se", 0.3185, 0.3345, 0.1275], ["W", 0.8195, 0.0035, 0.0607], ["Se", 0.4869, 0.6684, 0.9945], ["Se", 0.4848, 0.6672, 0.1281], ["W", 0.6532, 0.1681, 0.0616], ["Se", 0.3224, 0.8377, 0.995], ["Se", 0.3199, 0.8348, 0.1283], ["W", 0.8167, 0.4986, 0.0616], ["Se", 0.4868, 0.1675, 0.9952], ["Se", 0.4861, 0.168, 0.1283], ["W", 0.9852, 0.8368, 0.0617], ["Se", 0.652, 0.5013, 0.9948], ["Se", 0.6505, 0.4997, 0.1279], ["W", 0.9855, 0.3345, 0.0608], ["Se", 0.6522, 0.0019, 0.9941], ["Se", 0.6534, 0.0018, 0.1283], ["Nd", 0.2915, 0.8382, 0.2975], ["O", 0.6292, 0.6262, 0.835], ["O", 0.1865, 0.6662, 0.5097], ["Ti", 0.523, 0.1778, 0.316], ["O", 0.4071, 0.8744, 0.3928], ["O", 0.2614, 0.4704, 0.4443], ["O", 0.1072, 0.0725, 0.5028], ["O", 0.0416, 0.3965, 0.3808], ["Ti", 0.564, 0.0158, 0.5706], ["Nd", 0.0283, 0.4446, 0.4781], ["O", 0.7225, 0.0765, 0.6017], ["Nd", 0.4623, 0.1657, 0.7067], ["O", 0.7115, 0.6252, 0.4239], ["O", 0.1996, 0.3012, 0.5902], ["O", 0.9127, 0.8524, 0.3756], ["Nd", 0.4242, 0.5164, 0.7761], ["O", 0.8612, 0.4642, 0.8076], ["Ti", 0.1993, 0.286, 0.4558], ["O", 0.4231, 0.0051, 0.6153], ["O", 0.5029, 0.9937, 0.8544], ["O", 0.745, 0.4354, 0.6609], ["Nd", 0.9237, 0.1837, 0.339], ["Ti", 0.7162, 0.2984, 0.8257], ["Ti", 0.1982, 0.1996, 0.6512], ["O", 0.3794, 0.7232, 0.6873], ["O", 0.5732, 0.7752, 0.4003], ["O", 0.6177, 0.5905, 0.6264], ["Ti", 0.6673, 0.5415, 0.6886], ["O", 0.7823, 0.2965, 0.4756], ["Ti", 0.7131, 0.7473, 0.3775], ["Nd", 0.8054, 0.7901, 0.7861], ["Ti", 0.114, 0.3973, 0.6167], ["Nd", 0.9222, 0.8571, 0.279], ["O", 0.4542, 0.7645, 0.7895], ["Ti", 0.0804, 0.7435, 0.5152], ["O", 0.3729, 0.3798, 0.8522], ["O", 0.6421, 0.9942, 0.7169], ["O", 0.3106, 0.1044, 0.8951], ["Ti", 0.0054, 0.982, 0.4473], ["O", 0.5386, 0.0207, 0.3062], ["O", 0.1448, 0.701, 0.8903], ["Nd", 0.4274, 0.4615, 0.5695], ["O", 0.1043, 0.0499, 0.6076], ["Ti", 0.2117, 0.1397, 0.3538], ["O", 0.4856, 0.1362, 0.427], ["O", 0.9971, 0.8053, 0.4648], ["O", 0.9722, 0.3754, 0.5781], ["O", 0.8292, 0.8568, 0.5966], ["O", 0.1489, 0.6572, 0.7861], ["O", 0.5592, 0.1631, 0.5327], ["O", 0.4466, 0.7436, 0.3033], ["Nd", 0.3034, 0.088, 0.5512], ["Ti", 0.9859, 0.7303, 0.3919], ["Nd", 0.0582, 0.486, 0.8503], ["Nd", 0.94, 0.5126, 0.7178], ["O", 0.9691, 0.5704, 0.4153], ["Ti", 0.5495, 0.9389, 0.7856], ["O", 0.6131, 0.3388, 0.3538], ["O", 0.0788, 0.0837, 0.3026], ["O", 0.6805, 0.6613, 0.3153], ["O", 0.6027, 0.9832, 0.495], ["Nd", 0.9993, 0.8511, 0.654], ["O", 0.3173, 0.3158, 0.3774], ["O", 0.3355, 0.0864, 0.3244], ["O", 0.9301, 0.6469, 0.3243], ["O", 0.1725, 0.4316, 0.7907], ["O", 0.5972, 0.3207, 0.8664], ["Ti", 0.637, 0.1363, 0.4597], ["Nd", 0.76, 0.701, 0.5206], ["Ti", 0.1534, 0.0952, 0.7675], ["O", 0.5367, 0.6405, 0.5112], ["O", 0.1364, 0.3402, 0.2896], ["O", 0.1611, 0.6063, 0.3134], ["Nd", 0.6318, 0.8182, 0.6539], ["Nd", 0.7482, 0.3708, 0.5679], ["Ti", 0.8222, 0.073, 0.7427], ["O", 0.1276, 0.8681, 0.2471], ["O", 0.1477, 0.7454, 0.6874], ["O", 0.0352, 0.2202, 0.661], ["O", 0.3471, 0.299, 0.4929], ["O", 0.9004, 0.2654, 0.7415], ["Nd", 0.5453, 0.3859, 0.4365], ["O", 0.178, 0.0452, 0.7017], ["O", 0.113, 0.4683, 0.6852], ["Ti", 0.4121, 0.2502, 0.8555], ["O", 0.2449, 0.2967, 0.7216], ["O", 0.8498, 0.6665, 0.7175], ["O", 0.0689, 0.9325, 0.8009], ["O", 0.6997, 0.0877, 0.3946], ["O", 0.5358, 0.4051, 0.7274], ["O", 0.2853, 0.9167, 0.4869], ["O", 0.062, 0.1485, 0.4032], ["Nd", 0.2515, 0.915, 0.8449], ["O", 0.1282, 0.8384, 0.5766], ["O", 0.0571, 0.2653, 0.4942], ["O", 0.203, 0.0427, 0.4138], ["O", 0.8655, 0.377, 0.3035], ["O", 0.8251, 0.6712, 0.2219], ["O", 0.8318, 0.2508, 0.8646], ["Ti", 0.5947, 0.9298, 0.3557], ["Nd", 0.4363, 0.7492, 0.4794], ["O", 0.3775, 0.9347, 0.7582], ["O", 0.8467, 0.9309, 0.4785], ["Ti", 0.3213, 0.9683, 0.4196], ["O", 0.2661, 0.5433, 0.5891], ["O", 0.1617, 0.8246, 0.3752], ["Nd", 0.2851, 0.5085, 0.3478], ["O", 0.3349, 0.1527, 0.7905], ["O", 0.627, 0.4529, 0.5243], ["Nd", 0.9364, 0.0863, 0.5621], ["O", 0.6257, 0.1954, 0.7713], ["O", 0.6241, 0.6727, 0.7266], ["O", 0.9217, 0.5982, 0.5355], ["O", 0.5598, 0.2568, 0.2542], ["O", 0.0188, 0.1409, 0.773], ["O", 0.8451, 0.9392, 0.71], ["O", 0.7387, 0.9873, 0.806], ["O", 0.3742, 0.2425, 0.6298], ["Ti", 0.088, 0.3186, 0.7335], ["Ti", 0.9926, 0.5084, 0.3431], ["Ti", 0.2789, 0.7541, 0.7355], ["O", 0.7466, 0.9351, 0.3257], ["Nd", 0.2747, 0.7471, 0.6096], ["O", 0.492, 0.8264, 0.5762], ["Nd", 0.7212, 0.4776, 0.279], ["H", 0.8963, 0.6755, 0.1994], ["H", 0.1744, 0.951, 0.2268], ["H", 0.1538, 0.2783, 0.2695], ["H", 0.513, 0.7436, 0.2795], ["H", 0.8208, 0.163, 0.8558], ["H", 0.1296, 0.7021, 0.9284], ["H", 0.545, 0.9905, 0.8874], ["H", 0.6117, 0.571, 0.8664]]}, "structure_after_r2scan": {"lattice_angstrom": [[11.424, 0.0, 0.0], [-5.712, 9.894, 0.0], [0.0, 0.0, 24.924]], "sites_fractional": [["W", 0.1536, 0.6712, 0.0592], ["Se", 0.8163, 0.3373, 0.9932], ["Se", 0.8177, 0.3372, 0.1281], ["W", 0.3177, 0.0051, 0.0606], ["Se", 0.9813, 0.6706, 0.9945], ["Se", 0.9879, 0.6704, 0.1251], ["W", 0.1511, 0.1709, 0.0603], ["Se", 0.8174, 0.8374, 0.9934], ["Se", 0.8174, 0.8391, 0.1277], ["W", 0.3178, 0.5032, 0.0599], ["Se", 0.9843, 0.1709, 0.9932], ["Se", 0.9843, 0.1714, 0.1272], ["W", 0.4855, 0.8377, 0.0605], ["Se", 0.1507, 0.5024, 0.9924], ["Se", 0.1517, 0.5045, 0.1267], ["W", 0.4837, 0.3367, 0.0604], ["Se", 0.1503, 0.0036, 0.9934], ["Se", 0.1511, 0.0053, 0.1278], ["W", 0.6512, 0.6707, 0.0608], ["Se", 0.3176, 0.3361, 0.9928], ["Se", 0.3174, 0.3374, 0.1274], ["W", 0.8175, 0.0045, 0.0602], ["Se", 0.4853, 0.6708, 0.9933], ["Se", 0.4836, 0.6699, 0.1274], ["W", 0.651, 0.1711, 0.0609], ["Se", 0.3216, 0.8414, 0.9935], ["Se", 0.3181, 0.8373, 0.1272], ["W", 0.8156, 0.5021, 0.0608], ["Se", 0.4849, 0.1707, 0.9935], ["Se", 0.484, 0.1707, 0.1279], ["W", 0.984, 0.8391, 0.0609], ["Se", 0.6502, 0.5038, 0.9934], ["Se", 0.6494, 0.5026, 0.1277], ["W", 0.9836, 0.3377, 0.0601], ["Se", 0.6511, 0.0049, 0.9933], ["Se", 0.6513, 0.0042, 0.1277], ["Nd", 0.2979, 0.8369, 0.3075], ["O", 0.6289, 0.6164, 0.8304], ["O", 0.1906, 0.6744, 0.5116], ["Ti", 0.5313, 0.1856, 0.3153], ["O", 0.4169, 0.8925, 0.3961], ["O", 0.2493, 0.4623, 0.4479], ["O", 0.1094, 0.0793, 0.504], ["O", 0.0299, 0.3937, 0.3867], ["Ti", 0.5725, 0.0186, 0.5737], ["Nd", 0.0339, 0.4515, 0.4827], ["O", 0.7284, 0.0583, 0.6039], ["Nd", 0.4522, 0.1539, 0.7031], ["O", 0.7052, 0.6294, 0.4236], ["O", 0.2049, 0.307, 0.5908], ["O", 0.916, 0.8597, 0.3797], ["Nd", 0.4243, 0.5031, 0.7755], ["O", 0.8597, 0.4604, 0.7994], ["Ti", 0.1848, 0.279, 0.4646], ["O", 0.4288, 0.0083, 0.6181], ["O", 0.491, 0.9716, 0.8461], ["O", 0.7436, 0.4326, 0.6583], ["Nd", 0.9267, 0.1849, 0.3435], ["Ti", 0.7191, 0.2918, 0.818], ["Ti", 0.2014, 0.2024, 0.6503], ["O", 0.3818, 0.7199, 0.6809], ["O", 0.5769, 0.7892, 0.4021], ["O", 0.611, 0.5849, 0.6236], ["Ti", 0.6615, 0.5358, 0.6863], ["O", 0.7937, 0.3097, 0.4812], ["Ti", 0.7153, 0.7581, 0.3787], ["Nd", 0.8025, 0.7824, 0.7805], ["Ti", 0.1162, 0.4035, 0.6173], ["Nd", 0.9319, 0.8539, 0.2852], ["O", 0.4425, 0.7362, 0.7844], ["Ti", 0.0827, 0.7512, 0.5174], ["O", 0.3741, 0.3587, 0.8487], ["O", 0.6354, 0.9754, 0.7131], ["O", 0.3118, 0.0822, 0.891], ["Ti", 0.0018, 0.9858, 0.4492], ["O", 0.542, 0.0215, 0.3074], ["O", 0.1479, 0.6995, 0.8867], ["Nd", 0.4272, 0.464, 0.5667], ["O", 0.1076, 0.0517, 0.6071], ["Ti", 0.2217, 0.1482, 0.3541], ["O", 0.4898, 0.1549, 0.4362], ["O", 0.9956, 0.8129, 0.4685], ["O", 0.9763, 0.3987, 0.5815], ["O", 0.8323, 0.8472, 0.5947], ["O", 0.1401, 0.654, 0.7812], ["O", 0.5735, 0.1738, 0.5395], ["O", 0.4148, 0.7091, 0.3052], ["Nd", 0.306, 0.0939, 0.5529], ["Ti", 0.9912, 0.7373, 0.3967], ["Nd", 0.0533, 0.4884, 0.8439], ["Nd", 0.9382, 0.5115, 0.7119], ["O", 0.9734, 0.579, 0.4219], ["Ti", 0.541, 0.9109, 0.7801], ["O", 0.6088, 0.3411, 0.3563], ["O", 0.0814, 0.0851, 0.3059], ["O", 0.6924, 0.6769, 0.3152], ["O", 0.6038, 0.9921, 0.4965], ["Nd", 0.0015, 0.8481, 0.6522], ["O", 0.3295, 0.3273, 0.3716], ["O", 0.3443, 0.0902, 0.3278], ["O", 0.9285, 0.6536, 0.3301], ["O", 0.1701, 0.4233, 0.7909], ["O", 0.6009, 0.3067, 0.8616], ["Ti", 0.6418, 0.1539, 0.4667], ["Nd", 0.7574, 0.6994, 0.5191], ["Ti", 0.1507, 0.084, 0.7651], ["O", 0.534, 0.643, 0.5094], ["O", 0.1205, 0.3354, 0.2918], ["O", 0.1514, 0.6076, 0.3209], ["Nd", 0.6332, 0.8089, 0.6498], ["Nd", 0.7531, 0.3869, 0.5677], ["Ti", 0.8164, 0.0593, 0.7383], ["O", 0.1383, 0.8694, 0.2554], ["O", 0.1397, 0.7316, 0.6806], ["O", 0.0359, 0.2196, 0.6588], ["O", 0.3459, 0.2981, 0.4957], ["O", 0.8953, 0.2527, 0.74], ["Nd", 0.535, 0.3933, 0.4362], ["O", 0.1806, 0.0389, 0.699], ["O", 0.115, 0.4657, 0.6876], ["Ti", 0.4138, 0.2294, 0.8514], ["O", 0.2428, 0.288, 0.7221], ["O", 0.8497, 0.6644, 0.7126], ["O", 0.0616, 0.9174, 0.7959], ["O", 0.7076, 0.11, 0.3977], ["O", 0.5318, 0.3978, 0.7252], ["O", 0.2897, 0.9271, 0.4897], ["O", 0.0646, 0.1589, 0.4073], ["Nd", 0.2478, 0.8995, 0.8343], ["O", 0.1384, 0.848, 0.5782], ["O", 0.0453, 0.263, 0.5026], ["O", 0.2078, 0.0541, 0.4155], ["O", 0.8578, 0.3861, 0.3066], ["O", 0.8369, 0.673, 0.2243], ["O", 0.8421, 0.2571, 0.8601], ["Ti", 0.6063, 0.952, 0.3623], ["Nd", 0.4423, 0.7614, 0.4809], ["O", 0.3722, 0.9159, 0.7516], ["O", 0.8458, 0.9365, 0.4808], ["Ti", 0.3283, 0.9846, 0.4231], ["O", 0.2671, 0.5468, 0.5883], ["O", 0.1678, 0.8315, 0.3814], ["Nd", 0.2651, 0.4969, 0.3517], ["O", 0.3318, 0.1323, 0.7868], ["O", 0.6264, 0.4579, 0.5219], ["Nd", 0.9379, 0.0789, 0.5668], ["O", 0.6235, 0.1921, 0.7639], ["O", 0.6197, 0.6655, 0.723], ["O", 0.9219, 0.6124, 0.5401], ["O", 0.5668, 0.2705, 0.2548], ["O", 0.0144, 0.1285, 0.77], ["O", 0.8463, 0.9311, 0.7041], ["O", 0.7314, 0.9633, 0.8005], ["O", 0.3777, 0.2437, 0.6282], ["Ti", 0.0832, 0.3089, 0.7341], ["Ti", 0.9848, 0.5084, 0.3494], ["Ti", 0.2712, 0.7365, 0.7283], ["O", 0.7551, 0.9496, 0.3317], ["Nd", 0.2805, 0.754, 0.606], ["O", 0.4944, 0.8286, 0.5742], ["Nd", 0.7243, 0.4882, 0.2851], ["H", 0.9148, 0.6786, 0.2066], ["H", 0.1882, 0.9599, 0.2409], ["H", 0.1418, 0.2733, 0.2739], ["H", 0.4998, 0.7251, 0.2905], ["H", 0.8442, 0.175, 0.8525], ["H", 0.1413, 0.7058, 0.9249], ["H", 0.5353, 0.9805, 0.8799], ["H", 0.6209, 0.5567, 0.8592]]}, "definitions": "The barrier for holes is the channel's valence edge less the insulator's, and that for electrons is the insulator's conduction edge less the channel's. By our own rule, the glass's valence edge passes over one filled level for every 20 anions, which in oxides usually puts it 0.2 to 0.7 eV under the highest, and with nitrogen can put it further. Its conduction edge passes over up to as many empty levels that are spread over fewer than ten atoms.", "run_times": ["r²SCAN and HSE06 on the channel in our DFT code, 2 runs (3 to 12 atoms): 24 to 45 s each on 16 vCPUs (AMD EPYC, Intel Xeon).", "melt, quench and vibrations of the glass with PET-MAD, 6 runs (99 atoms): 1,005 to 1,833 s each on 4 vCPUs (AMD EPYC, Intel Xeon).", "r²SCAN relaxation of the glass in our DFT code, 6 runs (99 atoms): 163 to 929 s each on 16 vCPUs (AMD EPYC, Intel Xeon).", "levels of the glass in our DFT code, once with HSE06 and twice with dielectric-dependent PBE0, 6 runs (99 atoms): 254 to 757 s each on 16 vCPUs (AMD EPYC, Intel Xeon).", "melt and quench of the film with PET-MAD, 16 runs (133 atoms): 672 to 4,160 s each on 4 vCPUs (AMD EPYC, Intel Xeon).", "relaxation of the sheet on the film with PET-MAD and D3, 16 runs (169 atoms): 341 to 634 s each on 4 vCPUs (AMD EPYC, Intel Xeon).", "r²SCAN+rVV10 relaxation of the stack in our DFT code, 16 runs (169 atoms): 128 to 305 s each on 16 vCPUs (AMD EPYC, Intel Xeon)."]}